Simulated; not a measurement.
{"formula": "TiCo", "space_group": "Pm-3m", "property": "magnetic ground state among collinear orders", "method": {"name": "r²SCAN", "program": "dft", "known_error": "On metals of V to Ni other than oxides and halides in our tests, it told rightly whether a magnet has a net moment or is an antiferromagnet in 82 of 96, made strong magnets' net moments 14% too large on average, and gave moments to 13 of 22 that have no magnetic order. Its competing phases and elements may have used any of our builds. Put on one zero, their energies agreed within 0.13 meV per atom in nine of ten, but about one magnetic run in fifty ended in another state."}, "notes": ["The moments are spins alone, and a site's is that within a sphere whose radius is about 0.4 of its atom's shortest bond.", "The polarisation is averaged over about 0.1 eV.", "Moments that are too large can reverse the polarisation's sign, as they do in iron.", "In our tests r²SCAN made most magnetic metals' net moments too large, a few by over half. A weak moment can be several times too large, and even a large one may not be real."], "caution": "Some of these results are doubtful; see the notes after them.", "values": {"magnetic_order": "ferromagnetic", "kind_of_order_is_decided_in_this_method": true, "net_moment_μB_per_formula_unit": 0.89, "magnetisation_T": 0.39, "site_moments_μB": {"Ti": -0.27, "Co": 1.4}, "spin_polarisation_at_fermi_level_percent": 66, "list_of_orders": [{"order": "parallel spins", "energy_meV_per_magnetic_atom": 0}, {"order": "spins opposed in 1/6 of the Co–Co pairs at 2.99 Å and 1/3 at 4.23 Å", "energy_meV_per_magnetic_atom": 39}, {"order": "spins opposed in 1/3 of the Co–Co pairs at 2.99 Å and 2/3 at 4.23 Å", "energy_meV_per_magnetic_atom": 90}, {"order": "spins opposed in 1/3 of the Co–Co pairs at 2.99 Å and half at 4.23 Å", "energy_meV_per_magnetic_atom": 92}, {"order": "spins opposed in all of the Co–Co pairs at 2.99 Å and none at 4.23 Å", "energy_meV_per_magnetic_atom": 165}]}, "structure": {"cell": {"a": 2.988}, "sites": [["Ti", "1a", 0, 0, 0], ["Co", "1b", 0.5, 0.5, 0.5]], "relaxed_in": "r²SCAN", "starting_structure": "a calculated one from the Open Quantum Materials Database"}, "ground_state": {"method": "r²SCAN", "program": "dft", "energy_above_hull_meV_per_atom": 0}, "notes_on_the_results": {"notes": ["By their coarse meshes of k-points, the list's energies can be several meV off.", "The crystal's relaxation began in space group Pmma with 4 atoms in the primitive cell, and ended within 0.03 Å of the higher symmetry of space group Pm-3m.", "The opposed moments on Ti are too small to count in the order's name, and over 0.5 μB they would make it ferrimagnetic.", "This is the lowest state found from 12 collinear starts. The list's distances and energies, per Co, are from rougher runs with fewer k-points, on the structure relaxed from parallel spins. With the two compared states relaxed and with the full k-points, the best other state of short period (spins opposed in 1/3 of the pairs at 2.99 Å and 2/3 at 4.23 Å) lies 83 meV per Co higher. An order that turns over less often, as with two layers up and two down, or unevenly, as with one spin in four, lies closer to parallel spins, at +30 meV per Co with the full k-points, but isn't counted as the best other state. At least one more order whose period is longer than the shortest in its direction lies closer too, and isn't counted either. The list leaves out further states, from +127 up."]}}